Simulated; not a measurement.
{"formula": "Cs4IBr3", "space_group": "Cmmm", "property": "spin–orbit splittings at the band edges", "method": {"name": "r²SCAN with spin–orbit coupling", "program": "dft", "known_error": "In our tests on 11 semiconductors with no atom heavier than tellurium, r²SCAN's split-off energies were typically 5% under the measured ones (in Carrier and Wei, arXiv:cond-mat/0403409), while its gaps are usually too narrow, and its spin splittings have had only one test against measurement (Sakano et al., arXiv:1205.3005)."}, "notes": ["The bands, and so the gap, were made self-consistent with spin–orbit coupling, with no atom moved.", "The crystal has an inversion, which with time reversal keeps every level twofold, so no band's spins are split.", "The remaining notes are on the crystal's structure and ground state.", "The gap of a halide in r²SCAN+rVV10 is typically 25 to 35% too narrow, by our tests.", "With spin–orbit coupling a gap in r²SCAN+rVV10 is usually too narrow, so it needn't be nearer the real one than the gap without."], "caution": "Some of these results are doubtful; see the notes after them.", "values": {"r²SCAN_gap_without_the_coupling_eV": 4.64, "r²SCAN_gap_with_the_coupling_eV": 4.39, "valence_top_at": "Γ", "conduction_bottom_at": "Γ", "valence_spin_splitting_meV": 0, "valence_spin_splitting_coefficient_α_eV_Å": 0, "conduction_spin_splitting_meV": 0, "conduction_spin_splitting_coefficient_α_eV_Å": 0}, "structure": {"cell": {"a": 10.378, "b": 14.681, "c": 5.19}, "sites": [["Cs", "4g", 0.2378, 0, 0], ["Cs", "4j", 0, 0.2441, 0.5], ["I", "2c", 0.5, 0, 0.5], ["Br", "2d", 0, 0, 0.5], ["Br", "4e", 0.25, 0.25, 0]], "relaxed_in": "r²SCAN+rVV10", "starting_structure": "a calculated one from the Alexandria database"}, "ground_state": {"method": "r²SCAN+rVV10", "program": "dft", "energy_above_hull_meV_per_atom": 48, "magnetic_order": "none"}, "notes_on_the_results": {"notes": ["Without the coupling, the valence edge at Γ has three levels within 107 meV. With it, the second pair of levels there lies 108 meV lower than the first, and the third 398 meV lower. The closest fit to one threefold level has a split-off energy of 333 meV. That doesn't count as a value, since without the coupling another level lies only 211 meV beyond them, and may be among those pairs.", "Without the coupling, the conduction edge isn't a threefold level that lies clear of the other bands, so it gets no split-off energy."]}, "run_times": {"this_property": ["r²SCAN single point, 2 runs (8 atoms): 8 s (32 k-points) and 16 s (120 k-points) on 4 vCPUs (AMD EPYC).", "r²SCAN single point with band energies, 2 runs (8 atoms, 32 k-points): 6 s (bands at 4 k-points) and 10 s (bands at 33 k-points) on 4 vCPUs (AMD EPYC).", "r²SCAN+SOC single point with band energies (8 atoms, 32 k-points, with a search for the band edges over many further k-points): 10 s on 16 vCPUs (AMD EPYC).", "Together these used 5.3 vCPU-minutes."]}}